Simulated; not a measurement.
{"formula": "SrO", "space_group": "Fm-3m", "property": "the electronic permittivity and Born charges in a chosen functional, on the same structure", "method": {"name": "the electrons' response, starting from the crystal as relaxed in r²SCAN", "program": "our DFT code", "settings": {"functional": "pbesol"}, "run_in": "PBEsol", "as_run": ["Our DFT code calculated the response to a field by perturbation theory in PBEsol, on the structure from r²SCAN."], "by_quantity": ["birefringence: PBEsol, on the structure from r²SCAN, of the electrons alone, at long wavelengths; in size", "electronic permittivity: PBEsol, on the structure from r²SCAN", "refractive index: PBEsol, on the structure from r²SCAN, of the electrons alone, at long wavelengths"], "in_general": "Perturbation theory in the chosen functional, with no U, gives the electrons' response to a uniform field, with local fields and exchange and correlation. The structure and magnetic order stay the ground state's, so a difference between functionals is the electrons' alone. Against about 20 crystals' measurements, the mean permittivity in PBEsol was typically 10% high, in r²SCAN 4% high and in HSE06 2% off, more at narrow gaps. Our DFT code, or in a repeat VASP, gives the permittivity and the Born charges, and our own scripts impose the crystal's symmetry and the charges' sum rule, and take square roots for the indices."}, "notes": ["Our DFT code calculated the response to a field by perturbation theory in PBEsol, on the structure from r²SCAN."], "structure": {"cell": {"a": 5.16}, "sites": [["Sr", "4a", 0, 0, 0], ["O", "4b", 0.5, 0.5, 0.5]], "relaxed_in": "r²SCAN", "starting_structure": "a measured one from the Crystallography Open Database"}, "values": {"electronic_permittivity_in_PBEsol": 3.86, "refractive_index_in_PBEsol": 1.964, "birefringence_in_PBEsol": 0}, "notes_on_the_results": {"notes": ["Electronic permittivity ε∞, with the ions held: 3.86. Well below the gap and above the vibrations, the mean gives a refractive index of 1.964.", "Born charges in e, as means over directions: Sr +2.44, O −2.44."]}, "run_times": {"this_calculation": ["Our DFT code, PBEsol single point (2 atoms, 7×7×7 k-mesh): 1 s on 4 vCPUs (Intel Xeon).", "Our DFT code, PBEsol DFPT permittivity and Born charges with their ground state (2 atoms, 7×7×7 k-mesh, 8×8×8 k-mesh for the field's response in a reduced basis): 5 s on 4 vCPUs (Intel Xeon).", "Together these used 24 vCPU-seconds."]}}